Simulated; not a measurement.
{"formula": "ScAl", "space_group": "Pm-3m", "property": "dilute substitutional solute", "of": {"solute": "Co"}, "method": {"name": "r²SCAN supercell, relaxed in a fixed cell and corrected for its strain", "program": "dft", "known_error": "In pure non-magnetic metals, plain r²SCAN missed 22 measured heats of solution by 0.13 eV on average and up to 0.5, 32 changes of volume by 0.6 Å³ and up to 3.8, with transition metals' the worst, and 18 bindings with a vacancy by 0.07 eV and up to 0.2, and all three heats at saturation were 0.3 to 0.7 eV too high; no compound was checked."}, "notes": ["One atom of Co took the place of one of Al or Sc in a supercell of 54 atoms that repeats every 10.1 Å, and the atoms were relaxed in the fixed cell. Each of two unlike sites was calculated.", "The remaining notes are on the crystal's structure and ground state.", "A real form can lie above another if it is made at high pressure or temperature. DFT can also misrank two forms, as r²SCAN puts rutile above anatase, and hcp Co above bcc."], "caution": "The crystal's structure or ground state is in some doubt; see the notes after the results.", "values": {"replaces": "Al", "heat_of_solution_from_its_element_eV": -0.67, "chemical_potential_of_the_replaced_atom_for_that_heat_from_its_element_eV": -0.76, "heat_of_solution_at_saturation_eV": -0.03, "change_of_volume_Å3_per_solute_atom": -4.5, "solute_moment_μB": 1.8}, "structure": {"cell": {"a": 3.37}, "sites": [["Sc", "1a", 0, 0, 0], ["Al", "1b", 0.5, 0.5, 0.5]], "relaxed_in": "r²SCAN", "starting_structure": "a calculated one from the Materials Project"}, "ground_state": {"method": "r²SCAN", "program": "dft", "energy_above_hull_meV_per_atom": 6, "magnetic_order": "none"}, "notes_on_the_results": {"notes": ["Its heat of solution on Al is −0.67 eV, counted from ferromagnetic fcc Co (space group Fm-3m, lower in r²SCAN than its usual form), so dissolving it gives off heat. That is for the growth of the host that favours the solute most, with a chemical potential, counted from the element at 0 K, of −0.76 eV for Al, in equilibrium with solid Sc₂Al from the Materials Project. The heat would be 0.77 eV on Sc, in the growth that favours each. So those differences needn't be site preferences. The Co prefers the site of Al to that of Sc by 1.55 eV where the host is grown poorest in Al, and the site of Al to that of Sc by 1.32 eV where it is poorest in Sc. At saturation the heat on Al is −0.03 eV, with chemical potentials, counted from the elements at 0 K, of −0.60 eV for Co and −0.73 eV for Al, in equilibrium with solid Sc₄CoAl₃ from Alexandria. That heat depends on how stable solid Sc₄CoAl₃ really is, for which only a predicted structure was used. With little or no cost even then, it may dissolve far beyond the dilute limit, or form a compound that isn't listed. r²SCAN puts the magnetic metal Co too low in energy beside many of its compounds, so a heat that is counted from it may be some tenths of an eV too high, above all where the solute loses its moment.", "With the Co on Al, relaxing moves the nearest atoms: 8 Sc by 0.07 Å inwards; 6 Al by 0.01 Å inwards. The Co stays on the site, and as nearest neighbours has 8 Sc at 2.84 Å and 6 Al at 3.36 Å. By the cell's stress and the host's bulk modulus, each atom of Co would shrink the crystal by 4.5 Å³, or 24% of a mean atom's volume. The Co has a moment of 1.82 μB. A real solute's may fluctuate or be screened, which this calculation can't show, and its size and heat depend on it. The cell has a net moment of 1.62 μB, along the solute's.", "On Sc the Co would change the volume by −9.6 Å³, has a moment of 1.29 μB, and has 8 Al at 2.59 Å and 6 Sc at 3.42 Å.", "No site between the atoms was calculated. Each cell was relaxed again after the Co had been pushed 0.3 Å off its place, so that no symmetry could hold it. That gained no more than 0.02 eV. A lower form may still have been missed. Zero-point motion and the entropy of vibrations are left out.", "The remaining notes are on the crystal's structure and ground state.", "The crystal lies 6 meV per atom above another structure of this formula, one from OQMD in space group Pbam."]}, "run_times": {"this_property": ["Choice of a supercell: 4 s on 16 vCPUs (AMD EPYC).", "r²SCAN single point (2 atoms, 3,456 k-points): 5 s on 4 vCPUs (AMD EPYC).", "r²SCAN single point, 2 runs (2 atoms, 3,456 k-points): 5 to 6 s each on 4 vCPUs (AMD EPYC).", "r²SCAN single point, 4 runs (54 atoms, spin-polarised): from 17 s (3×3×3 k-mesh) to 68 s (128 k-points) on 16 vCPUs (AMD EPYC), summing to 2.9 min.", "r²SCAN relaxation in a fixed cell, 8 runs (54 atoms, 3×3×3 k-mesh): from 11 s (3 steps) to 2.9 min (spin-polarised, 5 steps) on 16 vCPUs (AMD EPYC), summing to 7.5 min.", "Together these used 2.8 vCPU-hours.", "Its runs, timed or not, include those on the perfect crystal, but not any shared ones behind its elements' energies and its competing phases."]}}